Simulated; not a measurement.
{"formula": "YScN2", "space_group": "R-3m", "property": "surface energy and band edges", "of": {"face": "(1 0 -1 7)", "termination": "half a plane of Y, with N at 0.51 Å beneath it as cut"}, "method": {"name": "r²SCAN on a slab, with HSE06 for the band edges that are marked so", "program": "dft", "known_error": "In our tests on ten faces, ionisation energies were on average 0.4 eV off in HSE06 and 0.8 in r²SCAN, and up to 1.1 and 1.7 too low (MgO), and seven faces' affinities 0.3 and 0.4 eV off on average, and up to 0.9 and 1.2; the surface energy is untested."}, "notes": ["The cut leaves half of one plane on each side, and a face that ends in a whole plane can have very different values.", "The cut breaks 17.4 Y–N (2.40 Å) and 7.0 Sc–N (2.31 Å) bonds per nm², for the two new faces together.", "The slab is bare and stoichiometric. A learned potential (PET-OMat) chose its cut and starting positions, from which r²SCAN relaxed it, with its middle held. A reconstruction may have been missed."], "caution": "The crystal's structure or ground state is in some doubt; see the notes after the results.", "values": {"surface_energy_J_per_m2": 1.78, "ionisation_energy_eV": 2.71, "electron_affinity_eV": 2.31, "ionisation_energy_hse06_eV": 3.0, "electron_affinity_hse06_eV": 2.05, "gap_at_face_eV": 0.41, "tensile_surface_stress_averaged_over_directions_N_per_m": 1.3, "outer_atoms_move_out_from_slab_middle_A": {"Y": 0.01}}, "structure": {"cell": {"a": 3.326, "c": 16.288}, "sites": [["Y", "3a", 0, 0, 0], ["Sc", "3b", 0, 0, 0.5], ["N", "6c", 0, 0, 0.2452]], "relaxed_in": "r²SCAN", "starting_structure": "a calculated one from the Materials Project", "slab": {"atoms": 80, "thickness_A": 18.1, "surface_cell": {"a": 6.65, "b": 8.8, "gamma": 100.9}}}, "ground_state": {"method": "r²SCAN", "program": "dft", "energy_above_hull_meV_per_atom": 59, "magnetic_order": "none"}, "notes_on_the_results": {"notes": ["Another cut of this face gives 1.77 J/m².", "The remaining notes are on the crystal's structure and ground state.", "In r²SCAN, a gap as narrow as this crystal's is often half the real one, or less."]}, "run_times": {"this_property": ["The learned potential PET-OMat, first guess at the structure, which DFT may not use (4 atoms): 9 s on 4 vCPUs (AMD EPYC).", "The learned potential PET-OMat, screening and relaxations of candidate slabs, 3 runs (at most 128 atoms): from 29 s (1 face) to 66 s (13 faces) on 16 vCPUs (AMD EPYC), summing to 2.1 min.", "r²SCAN relaxation in a fixed cell, 8 runs (cell with vacuum): from 14 s (28 atoms, 28 k-points, 4 steps) to 51 s (80 atoms, 12 k-points, 5 steps) on 16 vCPUs (AMD EPYC), summing to 4.4 min.", "r²SCAN single point, 11 runs (cell with vacuum): from 11 s (40 atoms, 6 k-points) to 66 s (80 atoms, 20 k-points) on 16 vCPUs (AMD EPYC), summing to 5.3 min.", "r²SCAN single point, 4 runs: from 8 s (4 atoms, 675 k-points) to 16 s (28 atoms, 15 k-points, cell with vacuum) on 4 vCPUs, summing to 45 s.", "r²SCAN single point with band energies, 4 runs (cell with vacuum): from 34 s (40 atoms, 45 k-points, bands at 28 k-points) to 89 s (80 atoms, 20 k-points, bands at 20 k-points) on 16 vCPUs (AMD EPYC), summing to 4.6 min.", "r²SCAN single point with band energies, 2 runs (4 atoms, bands at 1 k-point): 4 s (256 k-points) and 5 s (432 k-points) on 4 vCPUs (AMD EPYC).", "HSE06 single point (4 atoms, 256 k-points): 5 s on 16 vCPUs (AMD EPYC).", "HSE06 single point, 4 runs (cell with vacuum): from 28 s (28 atoms, 15 k-points) to 1.7 min (56 atoms, 6 k-points) on 16 vCPUs (AMD EPYC), summing to 4.8 min.", "Together these used 5.7 vCPU-hours.", "These runs were for 4 cuts of its faces together."]}}